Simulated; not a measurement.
{"formula": "Ir3Zn7", "space_group": "C2/m", "property": "Bader charges", "method": {"name": "r²SCAN, with Bader's analysis of the density", "program": "our DFT code", "known_error": "In our tests on over 100 crystals, our DFT code's and VASP's mean charges of an element differed by 0.01 e in the median, and by about 0.3 e at most, in perchlorates, where our DFT code's match a calculation with all the electrons."}, "notes": ["Sites are numbered by element in the order of the structure's list, and are given only where an element's atoms differ by 0.05 e or more.", "A Bader charge is not an oxidation state: in a salt it's usually smaller, and in an alloy it also counts how the atoms share the space.", "Our own script averages the atoms' charges, and gives any maximum of the density on a bond between two like atoms of a non-metal or metalloid to those atoms.", "Electrons between the atoms, as in an electride, count as an atom's unless the density has a maximum there.", "The values leave out spin–orbit coupling."], "structure": {"cell": {"a": 13.643, "b": 3.865, "c": 5.28, "beta": 101.6}, "sites": [["Ir", "2a", 0, 0, 0], ["Ir", "4i", 0.1906, 0, 0.61], ["Zn", "2c", 0, 0, 0.5], ["Zn", "4i", 0.2037, 0, 0.1162], ["Zn", "4i", 0.3925, 0, 0.696], ["Zn", "4i", 0.4021, 0, 0.1925]], "relaxed_in": "r²SCAN", "starting_structure": "a calculated one from the Alexandria database"}, "values": {"mean_charges_e": {"Ir": -0.91, "Zn": 0.39}, "charges_of_unlike_sites_e": {"Ir1": -0.96, "Ir2": -0.88, "Zn1": 0.36, "Zn2": 0.43, "Zn3": 0.4, "Zn4": 0.35}, "mean_basin_volumes_Å3": {"Ir": 19.1, "Zn": 11.3}}, "ground_state": {"method": "r²SCAN", "program": "our DFT code", "energy_above_hull_meV_per_atom": 50, "magnetic_order": "none"}, "run_times": {"this_property": ["Our DFT code, r²SCAN single point with Bader charges (10 atoms, 756 k-points): 25 s on 16 vCPUs (AMD EPYC)."]}}